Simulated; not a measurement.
{"formula": "ZrRhBi", "space_group": "F-43m", "property": "orbital make-up of the electronic states", "method": {"name": "r²SCAN, with Löwdin's projections of the states", "program": "our DFT code", "known_error": "In our tests on 61 crystals, our DFT code and VASP agreed within 0.05 eV on a centre and 1 point on a share nine times in ten, but another choice of orbitals often changes a share by 10 to 60% of itself, and typically moves a centre by 0.1 eV, or by 0.3 for an early metal's d and 0.7 for a metal's p."}, "notes": ["Our DFT code projects the states on free atoms' orbitals, made orthogonal by Löwdin's method, and our own script averages over energy, so counts and shares are approximate.", "A shell's centre is the mean energy of the middle 80% of its filled states, over all its element's atoms, and its marks are the means around their 10% and 90% points. Its count includes its share of the bonds, so a formally empty shell has one too.", "Energies are from the valence-band top, and states are counted down to −12 eV, or −17 for Zr 4d, Bi 6s and Bi 6p. A shell may have gaps between its marks, so its centre is a mean and needn't be a level. Weight in a distant band can pull a mark far out, and the centre too.", "The shares of the highest filled and the lowest empty state are means over any states that are degenerate with them. Those within 0.3 eV can differ, since a flatter band nearby can outweigh that state.", "The rest of the states lies in shells that aren't named, such as most elements' outer s, or in no orbital, as between the atoms. Most metals' empty p shells aren't projected on, so their neighbours' counts and shares take in part of that weight.", "These states are calculated without spin–orbit coupling, which would split Bi 6p."], "caution": "The crystal's structure or ground state is in some doubt; see the notes after the results.", "structure": {"cell": {"a": 6.406}, "sites": [["Zr", "4a", 0, 0, 0], ["Rh", "4c", 0.25, 0.25, 0.25], ["Bi", "4b", 0.5, 0.5, 0.5]], "relaxed_in": "r²SCAN", "starting_structure": "a calculated one, made by putting other elements into a structure from the Materials Project or the Crystallography Open Database and relaxing it with the learned potential PET-OMat"}, "values": {"filled_shells": {"Zr 4d": {"electrons_per_atom": 2.9, "centre_eV": -2.07, "lower_mark_eV": -5.2, "upper_mark_eV": -0.5}, "Rh 4d": {"electrons_per_atom": 8.4, "centre_eV": -2.63, "lower_mark_eV": -4.1, "upper_mark_eV": -1.3}, "Bi 6s": {"electrons_per_atom": 1.6, "centre_eV": -11.41, "lower_mark_eV": -11.8, "upper_mark_eV": -8.6}, "Bi 6p": {"electrons_per_atom": 3.6, "centre_eV": -3.19, "lower_mark_eV": -4.9, "upper_mark_eV": -0.8}}, "shares_within_0.3_eV_of_the_valence_band_top_percent": {"Zr 4d": 77, "Bi 6p": 14, "Rh 4d": 4, "the rest": 5}, "shares_within_0.3_eV_of_the_conduction_band_bottom_percent": {"Zr 4d": 48, "Rh 4d": 32, "Bi 6p": 14, "Bi 6s": 2, "the rest": 4}, "shares_of_the_highest_filled_state_percent": {"Zr 4d": 86, "Bi 6p": 8, "the rest": 6}, "shares_of_the_lowest_empty_state_percent": {"Zr 4d": 46, "Rh 4d": 38, "Bi 6p": 13, "the rest": 2}}, "ground_state": {"method": "r²SCAN", "program": "our DFT code", "energy_above_hull_meV_per_atom": 0, "magnetic_order": "none"}, "notes_on_the_results": {"notes": ["The remaining notes are on the crystal's structure and ground state.", "Spin–orbit coupling narrows the gap in r²SCAN little, if at all. In our tests on such compounds of Pb, Bi or Po, that gap was typically 20 to 30% narrower than HSE06's, which may itself be too wide."]}, "run_times": {"this_property": ["Our DFT code, r²SCAN single point with density of states (3 atoms, 7×7×7 k-mesh, 15×15×15 k-mesh for the density of states): 13 s on 4 vCPUs (AMD EPYC)."]}}